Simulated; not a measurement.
{"material": "amorphous In₇₄Sn₂₀Si₆ oxide", "family": "amorphous oxide semiconductors", "design": {"base": "In", "second": "Si", "second_percent": 6, "third": "Sn", "third_percent": 20, "fourth": null, "fourth_percent": 0}, "nominal_atomic_percent": {"In": 28.14, "O": 61.98, "Si": 2.28, "Sn": 7.6}, "method": "One cell of this glass, which learned potentials quenched from the melt and DFT then relaxed. One cell's values scatter about the glass's. Springs kept the hot anions from pairing. So fast a quench leaves more disorder than a real glass has, and the composition may really crystallise or unmix. VASP then calculated the cells in r²SCAN+rVV10 at one k-point, without spin. A cell counts as relaxed if no force is over 0.15 eV/Å. A learned potential proposes how the ions follow a strain or a field, and directions in which it slides are pinned. That can leave one cell's modulus a fifth too high. The moduli are Voigt's averages, an upper bound. Neighbours are counted within 1.32 times the cation's usual distance to its three nearest anions, and their means are over the cations. The mean bond length averages each kind of bond's median. The formation energy is from the elements' crystals and molecules, whose runs had their own cutoff and k-meshes, with no correction. The electrons' responses are plain r²SCAN's. ε∞ is from our DFT code, by perturbation theory on a 3×3×3 mesh, with the cells as VASP had relaxed them. The ions' part of κ is VASP's, with Born charges from a finite field at one k-point. The spectrum is VASP's, of independent electrons on a 3×3×3 mesh, with the empty bands raised by HSE06's shift. Tauc's line is fitted where α is 30,000 to 200,000 per cm, and no gap is given where it ends well below the cells' lowest transitions. The index is at 633 nm, from our DFT code's ε∞, with that spectrum's dispersion.", "check_against_measurements": {"summary": "Against measurements on dense films and bulk glasses of oxides and oxynitrides, this method's mean error, and its root-mean-square error in a change, were: density 1% low and 5% (45 cases); Young's modulus 18% low and 21% (29 cases); index 1% high and 3% (34 cases); dielectric constant κ 3% low and 37% (76 cases); Tauc gap 13% low and 23% (31 cases, and 1 with no value). Over amorphous materials of all sorts, they were 1% high and 2% for 50 bond lengths, and 1% high and 13% for 53 coordination numbers. No formation energy or thermal conductivity was compared. Those cases had ε∞ from VASP's finite field at one k-point, so the index and κ with our DFT code's ε∞ haven't been compared with measurements.", "properties": {"density": {"bar": "met", "least_change_taken_as_resolved": "12%"}, "Young's modulus": {"bar": "missed, with an error in a change of 21% (23% among films), against a bar of 11% and 64% for predicting no change", "least_change_taken_as_resolved": "26%"}, "refractive index": {"bar": "missed, with an error in a change of 4.1% among films, against a bar of 3.5% and 19% for predicting no change", "least_change_taken_as_resolved": "7%"}, "dielectric constant κ": {"bar": "missed, with an error in a change of 37% (45% among films), against a bar of 15% and 90% for predicting no change", "least_change_taken_as_resolved": "57%"}, "mean bond length": {"bar": "missed, with an error in a change of 2.7% among films, against a bar of 2% and 22% for predicting no change", "least_change_taken_as_resolved": "4%"}, "mean coordination number": {"bar": "missed, with an error in a change of 13% (15% among films), against a bar of 10% and 69% for predicting no change", "least_change_taken_as_resolved": "17%"}}}, "atoms_in_the_cell": {"In": 28, "O": 62, "Si": 2, "Sn": 8}, "density_g_per_cm3": 6.424, "youngs_modulus_gpa": 86.974, "mean_coordination": 5.474, "mean_bond_length_angstrom": 2.113, "formation_energy_ev_per_atom": -1.815, "static_dielectric_constant": 14.215, "refractive_index": 2.137, "bulk_modulus_gpa": 89.673, "shear_modulus_gpa": 32.493, "electronic_dielectric_constant": 4.283, "hse06_gap_between_levels_at_gamma_ev": 1.94, "failures": [], "structure_from_the_learned_potential": {"cubic_cell_side_angstrom": 11.039, "positions_angstrom": {"In": [[1.034, 6.884, 10.902], [2.212, 0.199, 2.268], [9.204, 7.437, 5.696], [7.092, 8.463, 8.026], [8.524, 5.813, 2.193], [10.675, 9.197, 8.287], [1.903, 3.954, 8.696], [5.787, 10.567, 1.467], [4.689, 10.759, 7.439], [3.806, 5.877, 3.545], [5.809, 3.47, 2.315], [8.231, 10.915, 3.521], [3.653, 9.37, 10.297], [0.373, 0.836, 10.731], [0.276, 10.616, 5.297], [1.624, 0.744, 7.956], [6.017, 4.313, 10.313], [1.505, 6.443, 6.578], [2.923, 2.195, 4.819], [10.873, 8.944, 2.624], [6.141, 8.039, 4.183], [2.685, 3.47, 1.599], [8.595, 0.601, 7.058], [3.918, 1.556, 10.497], [5.561, 0.609, 4.579], [4.095, 6.876, 8.46], [4.971, 3.472, 7.371], [10.37, 4.118, 10.878]], "O": [[8.987, 4.649, 9.389], [9.92, 6.14, 0.514], [5.698, 5.971, 4.82], [7.338, 7.986, 10.129], [1.762, 2.498, 6.534], [6.634, 0.279, 8.043], [7.405, 5.662, 0.288], [0.347, 10.667, 1.516], [7.356, 8.288, 5.842], [7.984, 10.716, 1.384], [9.908, 6.887, 3.632], [4.065, 7.992, 3.772], [2.552, 7.738, 9.763], [3.436, 0.063, 9.008], [10.677, 0.145, 7.177], [0.631, 2.26, 9.038], [5.055, 8.799, 8.495], [2.991, 7.878, 6.708], [2.171, 5.303, 2.135], [8.304, 5.439, 5.643], [3.214, 5.222, 7.528], [1.506, 9.612, 3.871], [3.636, 2.845, 8.858], [10.373, 4.379, 2.15], [10.207, 2.222, 0.615], [10.999, 4.18, 4.583], [3.928, 3.603, 3.571], [0.903, 10.363, 9.473], [9.073, 2.882, 7.095], [3.498, 0.397, 3.885], [2.073, 1.823, 0.491], [1.505, 2.195, 3.061], [5.863, 0.624, 10.587], [5.148, 5.589, 1.964], [10.607, 1.584, 4.978], [8.727, 9.673, 7.864], [8.888, 1.776, 2.827], [6.33, 9.961, 3.403], [0.891, 7.436, 1.855], [4.51, 3.256, 0.564], [7.252, 3.177, 0.721], [0.372, 4.85, 7.387], [1.911, 6.254, 4.571], [9.746, 9.675, 4.195], [8.378, 1.119, 9.863], [11.038, 8.044, 6.473], [7.214, 7.458, 2.376], [10.597, 7.614, 9.587], [4.535, 1.666, 6.221], [7.545, 0.634, 5.316], [6.197, 5.085, 8.222], [3.675, 10.839, 0.828], [2.197, 10.608, 6.297], [4.855, 6.11, 10.284], [5.997, 1.414, 2.664], [8.477, 6.715, 7.877], [5.051, 8.744, 0.699], [7.399, 4.421, 3.429], [6.37, 2.661, 8.971], [6.529, 3.692, 5.94], [4.928, 9.833, 5.668], [1.253, 4.817, 10.497]], "Si": [[6.91, 4.893, 4.917], [6.83, 1.161, 9.399]], "Sn": [[10.581, 2.666, 3.24], [10.906, 3.175, 6.339], [8.056, 4.638, 7.562], [5.985, 7.033, 0.712], [3.109, 9.148, 5.116], [0.539, 5.789, 3.193], [8.309, 1.551, 0.857], [8.811, 6.669, 9.94]]}}, "structure_relaxed_by_dft": {"cubic_cell_side_angstrom": 11.045, "positions_angstrom": {"In": [[1.072, 6.727, 10.843], [2.21, 0.211, 2.261], [9.217, 7.586, 5.676], [7.179, 8.532, 8.047], [8.489, 5.717, 2.427], [10.688, 9.336, 8.312], [2.067, 3.996, 8.626], [5.831, 10.578, 1.459], [4.686, 10.727, 7.42], [3.769, 5.853, 3.669], [5.534, 3.457, 2.279], [8.3, 10.96, 3.5], [3.776, 9.196, 10.292], [0.11, 0.587, 10.955], [0.314, 10.656, 5.375], [1.754, 0.858, 8.039], [6.448, 4.453, 10.18], [1.43, 6.586, 6.65], [2.916, 2.293, 4.746], [10.932, 8.834, 2.761], [6.082, 8.121, 4.3], [2.26, 3.504, 1.175], [8.604, 0.71, 7.018], [3.853, 1.409, 10.545], [5.557, 0.625, 4.538], [4.373, 6.716, 8.433], [4.911, 3.392, 7.318], [10.375, 3.78, 10.104]], "O": [[8.534, 4.543, 9.316], [10.268, 5.649, 10.995], [5.615, 6.041, 4.898], [7.495, 7.959, 10.024], [1.824, 2.514, 6.487], [6.624, 0.345, 8.03], [7.686, 5.846, 0.473], [0.3, 10.563, 1.668], [7.341, 8.332, 5.928], [8.05, 10.832, 1.336], [9.939, 6.974, 3.709], [4.03, 7.993, 3.769], [2.689, 7.51, 9.775], [3.483, 10.884, 9.063], [10.73, 0.295, 7.233], [0.355, 2.598, 8.67], [5.128, 8.724, 8.474], [3.088, 7.774, 6.77], [2.156, 5.079, 2.411], [8.208, 5.56, 5.46], [3.464, 5.04, 7.512], [1.53, 9.624, 3.929], [3.349, 2.39, 8.715], [10.241, 4.499, 2.349], [10.152, 2.287, 0.488], [0.041, 4.219, 4.768], [4.17, 3.734, 3.988], [0.883, 10.537, 9.479], [9.039, 3.001, 7.026], [3.499, 0.52, 3.835], [1.88, 1.605, 0.349], [1.453, 2.258, 2.961], [5.853, 0.627, 10.596], [5.045, 5.591, 2.008], [10.631, 1.611, 5.041], [8.759, 9.804, 7.836], [8.953, 1.839, 2.825], [6.398, 9.983, 3.391], [0.753, 7.275, 1.795], [4.217, 3.107, 0.655], [7.088, 3.281, 0.749], [0.457, 4.985, 7.51], [1.84, 6.478, 4.631], [9.766, 9.705, 4.279], [8.289, 1.356, 9.862], [0.019, 8.222, 6.494], [7.203, 7.393, 2.594], [10.64, 7.865, 9.752], [4.554, 1.595, 6.216], [7.553, 0.684, 5.276], [6.156, 5.249, 8.094], [3.679, 10.707, 0.867], [2.227, 10.552, 6.399], [5.106, 6.048, 10.355], [6.031, 1.426, 2.601], [8.74, 6.69, 7.79], [5.257, 8.725, 0.644], [7.197, 4.341, 3.415], [6.127, 2.703, 8.983], [6.554, 3.741, 5.998], [4.907, 9.811, 5.618], [1.516, 4.588, 10.528]], "Si": [[6.774, 4.911, 4.875], [6.748, 1.236, 9.386]], "Sn": [[10.584, 2.766, 3.388], [10.969, 3.159, 6.533], [7.99, 4.766, 7.356], [6.035, 6.96, 0.901], [3.075, 9.062, 5.183], [0.526, 5.78, 3.296], [8.228, 1.715, 0.909], [8.962, 6.672, 9.896]]}}, "run_times": ["r²SCAN response to a field in our DFT code, 4 runs (100 atoms): 27 to 36 s each on one H100."]}